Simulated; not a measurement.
{"formula": "C10H13BrO4S", "space_group": "P-1", "property": "orbital make-up of the electronic states", "method": {"name": "r²SCAN+rVV10, with Löwdin's projections of the states", "program": "our DFT code", "known_error": "In our tests on 61 crystals, our DFT code and VASP agreed within 0.05 eV on a centre and 1 point on a share nine times in ten, but another choice of orbitals often changes a share by 10 to 60% of itself, and typically moves a centre by 0.1 eV, or by 0.3 for an early metal's d and 0.7 for a metal's p."}, "notes": ["Our DFT code projects the states on free atoms' orbitals, made orthogonal by Löwdin's method, and our own script averages over energy, so counts and shares are approximate.", "A shell's centre is the mean energy of the middle 80% of its filled states, over all its element's atoms, and its marks are the means around their 10% and 90% points. Its count includes its share of the bonds, so a formally empty shell has one too.", "What a shell has below the lowest energy that is counted, as in the 2s bands of N, O and F, is left out, so its count can be short.", "Energies are from the valence-band top, and states are counted down to −12 eV. A shell may have gaps between its marks, so its centre is a mean and needn't be a level. Weight in a distant band can pull a mark far out, and the centre too.", "The shares of the highest filled and the lowest empty state are means over any states that are degenerate with them. Those within 0.3 eV can differ, since a flatter band nearby can outweigh that state.", "The rest of the states lies in shells that aren't named, such as most elements' outer s, or in no orbital, as between the atoms.", "These states are calculated without spin–orbit coupling, which would split Br 4p.", "The remaining notes are on the crystal's structure and ground state.", "In a crystal of molecules, the gap in r²SCAN+rVV10 was typically 35 to 45% narrower than by G₀W₀ in our tests."], "values": {"filled_shells": {"C 2p": {"electrons_per_atom": 2.8, "centre_eV": -4.63, "lower_mark_eV": -8.9, "upper_mark_eV": -1.3}, "H 1s": {"electrons_per_atom": 0.7, "centre_eV": -4.83, "lower_mark_eV": -9.6, "upper_mark_eV": -2.0}, "O 2p": {"electrons_per_atom": 4.6, "centre_eV": -3.37, "lower_mark_eV": -7.4, "upper_mark_eV": -1.2}, "S 3p": {"electrons_per_atom": 1.7, "centre_eV": -6.45, "lower_mark_eV": -9.2, "upper_mark_eV": -3.7}, "Br 4p": {"electrons_per_atom": 5.1, "centre_eV": -1.5, "lower_mark_eV": -4.5, "upper_mark_eV": -0.6}}, "shares_within_0.3_eV_of_the_valence_band_top_percent": {"C 2p": 73, "O 2p": 9, "H 1s": 8, "Br 4p": 5, "S 3p": 2, "the rest": 3}, "shares_within_0.3_eV_of_the_conduction_band_bottom_percent": {"C 2p": 39, "Br 4p": 28, "O 2p": 16, "H 1s": 3, "S 3p": 1, "the rest": 13}, "shares_of_the_highest_filled_state_percent": {"C 2p": 70, "O 2p": 11, "H 1s": 8, "Br 4p": 7, "S 3p": 2, "the rest": 3}, "shares_of_the_lowest_empty_state_percent": {"C 2p": 37, "Br 4p": 29, "O 2p": 16, "H 1s": 4, "S 3p": 1, "the rest": 13}}, "structure": {"cell": {"a": 6.123, "b": 9.115, "c": 10.342, "alpha": 92.66, "beta": 94.6, "gamma": 102.33}, "sites": [["C", "2i", 0.0157, 0.2019, 0.3138], ["C", "2i", 0.0256, 0.2445, 0.0795], ["C", "2i", 0.0906, 0.7605, 0.0561], ["C", "2i", 0.132, 0.7977, 0.8151], ["C", "2i", 0.2911, 0.7872, 0.5487], ["C", "2i", 0.2814, 0.6837, 0.058], ["C", "2i", 0.3271, 0.8414, 0.4147], ["C", "2i", 0.3199, 0.7086, 0.8202], ["C", "2i", 0.3273, 0.6278, 0.5571], ["C", "2i", 0.3804, 0.6586, 0.9516], ["H", "2i", 0.0317, 0.2911, 0.8787], ["H", "2i", 0.1168, 0.3603, 0.1083], ["H", "2i", 0.1478, 0.1737, 0.0824], ["H", "2i", 0.1514, 0.8775, 0.0956], ["H", "2i", 0.2119, 0.7664, 0.3423], ["H", "2i", 0.2293, 0.5528, 0.4778], ["H", "2i", 0.2973, 0.9548, 0.4094], ["H", "2i", 0.3455, 0.6495, 0.15], ["H", "2i", 0.4029, 0.8637, 0.6216], ["H", "2i", 0.4737, 0.7732, 0.7859], ["H", "2i", 0.499, 0.8417, 0.3936], ["H", "2i", 0.506, 0.6309, 0.5554], ["H", "2i", 0.4776, 0.3949, 0.0433], ["O", "2i", 0.0038, 0.4949, 0.6949], ["O", "2i", 0.0612, 0.7924, 0.5695], ["O", "2i", 0.2094, 0.1921, 0.3106], ["O", "2i", 0.3823, 0.439, 0.7354], ["S", "2i", 0.2463, 0.546, 0.7038], ["Br", "2i", 0.2887, 0.0152, 0.8468]], "relaxed_in": "r²SCAN+rVV10", "starting_structure": "a measured one from the Crystallography Open Database"}, "ground_state": {"method": "r²SCAN+rVV10", "program": "our DFT code", "energy_above_hull_meV_per_atom": 228, "magnetic_order": "none"}, "run_times": {"this_property": ["Our DFT code, r²SCAN+rVV10 single point with density of states (58 atoms, 45 k-points, 420-point k-mesh for the density of states): 3.0 min on 16 vCPUs (Intel Xeon)."]}}